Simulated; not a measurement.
{"material": "amorphous Ti₆₁Bi₃₉ oxide", "nominal_atomic_percent": {"Bi": 13.9, "O": 64.35, "Ti": 21.75}, "how_its_cells_were_made": "The learned potential PET-MAD-S 1.6 cooled 6 melts of about 101 atoms (starting temperature 3400 to 4200 K) at 76 to 93 K/ps, with its pressure corrected to DFT's, to 45% of their starting temperature, and then to 300 K in a few ps. VASP, in r²SCAN+rVV10 without spin, then relaxed each glass's atoms and volume at 0 K. Springs kept the hot anions from pairing. So fast a quench leaves more disorder than a real glass has, and the composition may really crystallise or unmix.", "cell": "Number 5 of 6. One cell's values scatter about the glass's.", "atoms_in_the_cell": {"Bi": 14, "O": 65, "Ti": 22}, "structure": {"method": "A learned potential's quench, last relaxed in r²SCAN+rVV10 by our DFT code.", "cubic_cell_side_angstrom": 11.034, "positions_angstrom": {"Bi": [[9.03, 10.08, 3.53], [2.72, 1.35, 6.85], [4.34, 8.11, 8.4], [1.26, 8.58, 6.55], [4.22, 3.05, 2.36], [6.01, 8.23, 4.56], [1.33, 2.96, 10.14], [6.82, 1.66, 5.19], [9.99, 6.81, 0.66], [9.54, 5.56, 8.21], [3.41, 10.45, 4.26], [9.41, 2.5, 1.79], [2.52, 5.28, 6.73], [7.95, 8.62, 7.28]], "O": [[2.64, 10.37, 6.34], [4.12, 1.69, 10.64], [5.22, 0.83, 6.52], [8.13, 4.01, 8.87], [4.29, 10.82, 8.72], [8.02, 8.7, 4.99], [3.1, 9.49, 10.76], [3.11, 4.04, 9.16], [0.43, 1.22, 6.69], [6.52, 0.13, 0.07], [5.95, 2.13, 1.47], [2.22, 9.76, 2.24], [8.71, 8.81, 10.75], [1.87, 3.6, 2.61], [5.87, 3.9, 6.61], [5.28, 4.92, 2.79], [4.03, 7.62, 2.43], [9.4, 0.44, 5.15], [2.16, 8.59, 4.47], [10.17, 9.58, 7.15], [9.9, 0.15, 0.91], [3.35, 4.94, 0.82], [0.47, 3.8, 8.24], [1.03, 6.11, 3.3], [5.79, 3.78, 9.84], [0.7, 6.21, 5.97], [0.24, 4.93, 0.71], [8.62, 5.91, 10.35], [6.12, 0.03, 3.98], [1.64, 7.25, 1.14], [6.63, 9.44, 9.1], [1.91, 8.85, 8.63], [8.07, 1.2, 2.8], [10.87, 8.87, 2.75], [3.76, 5.15, 5.04], [0.05, 7.12, 9.89], [5.06, 2.73, 4.34], [7.56, 6.13, 7.55], [7.39, 3.91, 4.23], [7.69, 10.79, 7.01], [10.44, 3.5, 3.64], [5.82, 8.65, 6.69], [1.79, 0.85, 0.52], [5.47, 8.31, 0.43], [0.26, 1.07, 2.81], [3.13, 7.34, 6.81], [7.82, 2.64, 10.95], [1.91, 1.15, 8.98], [10.22, 2.51, 10.22], [9.75, 4.45, 6.19], [1.09, 3.54, 5.45], [0.5, 9.53, 10.98], [2.46, 1.34, 4.41], [9.22, 2.15, 7.44], [6.91, 7.01, 2.49], [9.36, 0.24, 9.12], [8.14, 4.64, 1.62], [3.07, 6.77, 9.91], [6.76, 1.45, 8.9], [4.64, 10.63, 1.92], [9.37, 6.05, 3.95], [7.33, 9.72, 1.9], [5.05, 5.92, 8.49], [5.92, 5.71, 0.15], [6.48, 6.16, 4.86]], "Ti": [[5.95, 1.95, 10.59], [5.38, 6.5, 1.73], [0.8, 10.83, 1.5], [8.77, 2.09, 9.29], [6.48, 0.31, 2.15], [6.06, 0.05, 7.95], [7.44, 4.59, 10.91], [10.76, 5.15, 4.71], [1.04, 2.5, 3.78], [1.67, 5.34, 1.68], [6.9, 9.37, 10.97], [3.14, 0.26, 10.05], [4.09, 5.16, 10.07], [6.44, 4.76, 8.06], [9.72, 0.26, 6.9], [5.43, 4.56, 4.87], [7.74, 5.41, 3.42], [3.95, 9.12, 1.3], [10.81, 3.0, 6.8], [9.9, 10.18, 10.48], [1.64, 8.02, 10.19], [1.36, 8.0, 2.93]]}}, "density": {"method": "The volume that VASP's r²SCAN+rVV10 gave after the learned potential's quench.", "known_error": "It was 4% from the measured density (root mean square) in 45 oxide glasses and dense films.", "g_per_cm3": 6.2}, "thermal_conductivity": {"method": "Calculated by the harmonic theory of Allen and Feldman, in r²SCAN+rVV10 without spin, by our plane-wave PAW DFT code. That relaxed the cell's atoms again at its volume, to 0.003 eV/Å, and found its force constants by perturbation theory, at 500 eV and Γ. They were interpolated to 4×4×4 wavevectors, with the long-ranged forces of the Born charges. A mode's diffusivity sums its couplings to the others by the heat flux, and we gave that sum's delta function a Gaussian's standard deviation of 1.1 meV, which is four spacings of the lower half of the modes. The modes have Bose–Einstein statistics, and the structure is frozen at every temperature. Anharmonicity, the long free paths of sound waves, any electrons' heat and a film's interfaces are left out.", "known_error": "It usually reads low, and it failed its check on films. For about 55 bulk oxide glasses at room temperature, it gave a median 0.8 of the measured value, and 0.65 to 1.1 for eight in ten. About a quarter of those were measured as diffusivities, which we multiplied by our own heat capacities. For 19 oxide and nitride films the median was 0.8 too, but that range was 0.5 to 1.6, and it predicted the changes between one laboratory's films no better than assuming none. In–Zn and In–Ga–Zn oxides read 0.45 to 0.75, and no oxide of Hf or Zr could be checked. Other temperatures are nearly unchecked, and the cold values can be much lower still, as Si₃N₄'s was at 100 K.", "cautions": ["Some of these results are doubtful; see the notes after them."], "at_300_k_w_per_m_k": 0.779, "along_x_y_and_z_at_300_k_w_per_m_k": [0.762, 0.74, 0.834], "by_temperature_w_per_m_k": {"100 K": 0.361, "150 K": 0.515, "200 K": 0.632, "250 K": 0.717, "300 K": 0.779, "400 K": 0.857, "500 K": 0.901, "600 K": 0.927}, "notes_on_the_results": {"cautions": ["In this cell, some interpolated modes away from Γ are imaginary, and are left out."]}}, "dielectric_response": {"method": "Perturbation theory in r²SCAN+rVV10 by our DFT code, on a shifted 2×2×2 mesh, with the ions' part from the harmonic modes at Γ. One soft mode can dominate that part in a cell.", "known_error": "These weren't themselves checked against measurements. In 356 oxide cells both constants were a median 2% above those of a method in VASP, whose static constant erred by about 25% against measured oxides. That one was 1.6 to 1.8 times too high for five of nine films with much La or Zr, and only 0.4 to 0.6 of the four highest measured constants, those of Nb₂O₅, SrTa₂O₆, LaLuO₃ and a bismuth borate.", "electronic_dielectric_constant": 5.52, "static_dielectric_constant": 40.0, "mean_born_charges_e": {"Bi": 4.54, "O": -2.69, "Ti": 5.05}}, "run_times": ["r²SCAN+rVV10 relaxation, perturbation theory with a field and Allen–Feldman sums in our DFT code (101 atoms): 710 s on 16 vCPUs (AMD EPYC)."]}